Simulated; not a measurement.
{"formula": "Bi3AlSe6", "space_group": "Cmc2_1", "property": "effective masses", "method": {"name": "r²SCAN+rVV10 without spin–orbit coupling or phonons, as the bare bands' conductivity masses, averaged over each edge's carriers at 300 K", "program": "The DFT code and BoltzTraP2 26.3.1", "known_error": "Without spin–orbit coupling, masses in compounds of Tl, Pb, Bi, Po or At can be far off, and in our tests on two lead chalcogenides were about four times the measured ones or more."}, "notes": ["A carrier's mass is the harmonic mean over directions.", "The distance to the next band is the least at one k-point, among the states within 0.1 eV of the edge.", "Spin–orbit coupling on its heavy atoms can change the masses markedly.", "Coordinates of k are in the reciprocal axes of the conventional cell.", "The remaining notes are on the crystal's structure and ground state.", "Without spin–orbit coupling, the gap in r²SCAN+rVV10 of a compound of Pb, Bi or Po can be far wider than the real one, as it is in PbTe and Bi₂Te₃.", "With spin–orbit coupling a gap in r²SCAN+rVV10 is usually too narrow, so it needn't be nearer the real one than the gap without."], "caution": "The crystal's structure or ground state is in some doubt; see the notes after the results.", "values": {"electron_mass_mₑ": 0.32, "electron_masses_by_direction_mₑ": {"along a": 0.21, "along b": 0.29, "along c": 0.96}, "electron_density_of_states_mass_mₑ": 0.6, "effective_density_of_conduction_states_at_300_K_per_cm3": 1.2e+19, "conduction_bottom_at": "zone-boundary point k = (0, 0, 0.5)", "distance_to_the_next_conduction_band_eV": 0.0, "hole_mass_mₑ": 0.9, "hole_masses_by_direction_mₑ": {"along c": 0.36, "along a": 2.8, "along b": 4.4}, "hole_density_of_states_mass_mₑ": 1.2, "effective_density_of_valence_states_at_300_K_per_cm3": 3.5e+19, "valence_top_at": "zone-boundary point k = (0, 1, 0)", "distance_to_the_next_valence_band_eV": 0.09}, "structure": {"cell": {"a": 11.452, "b": 14.166, "c": 6.831}, "sites": [["Bi", "4a", 0, 0.1013, 0], ["Bi", "8b", 0.1845, 0.3983, 0.0919], ["Al", "4a", 0, 0.3009, 0.6327], ["Se", "4a", 0, 0.2792, 0.2896], ["Se", "4a", 0, 0.4555, 0.7748], ["Se", "8b", 0.1622, 0.0309, 0.2984], ["Se", "8b", 0.165, 0.234, 0.8008]], "relaxed_in": "r²SCAN+rVV10", "starting_structure": "a calculated one from the Alexandria database"}, "ground_state": {"method": "r²SCAN+rVV10", "program": "dft", "energy_above_hull_meV_per_atom": 59, "magnetic_order": "none"}, "notes_on_the_results": {"notes": ["Two bands meet at the conduction bottom, to within 5 meV.", "The remaining notes are on the crystal's structure and ground state.", "The ground state's band edges weren't searched for again with spin–orbit coupling, so its gap with that may be too wide."]}, "run_times": {"this_property": ["r²SCAN+rVV10 single point with band energies, 6 runs (20 atoms, 16 k-points): from 18 s (bands at 24 k-points) to 2.4 min (bands at 320 k-points) on 16 vCPUs (AMD EPYC), summing to 9.6 min.", "r²SCAN+rVV10 single point with band energies (20 atoms, 16 k-points, bands at 1 k-point): 17 s on 4 vCPUs (AMD EPYC).", "BoltzTraP2, band interpolation and Boltzmann transport (20 atoms, 10 bands, 649 irreducible k-points): 15 s on 4 vCPUs (AMD EPYC).", "Together these used 2.6 vCPU-hours."]}}